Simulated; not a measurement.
{"formula": "Na4MnTeO6", "space_group": "C2", "property": "magnetic ground state among collinear orders", "method": {"name": "r²SCAN+U (U = 1.7 eV on Mn)", "program": "dft", "known_error": "On oxides and halides with a U in our tests, it told rightly whether a magnet has a net moment or is an antiferromagnet in 158 of 184, missed measured ordered moments by 0.3 μB on average, and gave an order to 10 of 11 that really have none. Its competing phases and elements may have used any of our builds. Put on one zero, their energies agreed within 0.13 meV per atom in nine of ten, but about one magnetic run in fifty ended in another state."}, "notes": ["The moments are spins alone, and a site's is that within a sphere whose radius is about 0.4 of its atom's shortest bond.", "The values with spin–orbit coupling rest on a further run, with no atom moved and the spins started along c. All the others leave it out.", "In our tests on oxides of divalent Mn or Ni, the gap in r²SCAN with a U was mostly too narrow, by up to 1.8 eV."], "caution": "Some of these results are doubtful; see the notes after them.", "values": {"magnetic_order": "antiferromagnetic", "kind_of_order_is_decided_in_this_method": true, "net_moment_μB_per_formula_unit": 0.0, "site_moments_μB": {"Mn": [4.26, -4.26]}, "with_spin_orbit": {"sizes_of_spin_moments_μB": {"Mn": 4.26}}, "without_it_on_the_same_k_points": {"sizes_of_spin_moments_μB": {"Mn": 4.26}}, "list_of_orders": [{"order": "the ground state's order (spins opposed in all of the Mn–Mn pairs at 5.54 Å, none at 5.57 Å and all at 5.68 Å)", "energy_meV_per_magnetic_atom": -1.1}, {"order": "spins opposed in all of the Mn–Mn pairs at 5.54 Å, none at 5.57 Å and none at 5.68 Å", "energy_meV_per_magnetic_atom": -1.0}, {"order": "spins opposed in half of the Mn–Mn pairs at 5.54 Å, all at 5.57 Å and none at 5.68 Å", "energy_meV_per_magnetic_atom": -1.0}, {"order": "spins opposed in half of the Mn–Mn pairs at 5.54 Å, all at 5.57 Å and all at 5.68 Å", "energy_meV_per_magnetic_atom": -1.0}, {"order": "parallel spins", "energy_meV_per_magnetic_atom": 0}]}, "structure": {"cell": {"a": 5.565, "b": 9.571, "c": 5.675, "beta": 109.84}, "sites": [["Na", "2a", 0, 0, 0], ["Na", "2a", 0, 0.3207, 0], ["Na", "2a", 0, 0.6647, 0], ["Na", "2b", 0, 0.1614, 0.5], ["Mn", "2b", 0, 0.829, 0.5], ["Te", "2b", 0, 0.4943, 0.5], ["O", "4c", 0.2036, 0.6444, 0.711], ["O", "4c", 0.2184, 0.4867, 0.2954], ["O", "4c", 0.2274, 0.3534, 0.7123]], "relaxed_in": "r²SCAN+U (U = 1.7 eV on Mn)", "starting_structure": "a calculated one from the Open Quantum Materials Database"}, "ground_state": {"method": "r²SCAN+U", "program": "dft", "energy_above_hull_meV_per_atom": 9}, "notes_on_the_results": {"notes": ["By their coarse meshes of k-points, the list's energies can be several meV off.", "Spins are opposed in all of the Mn–Mn pairs at 5.54 Å and in none at 5.57 Å.", "This is the lowest state found from six collinear starts. The list's distances and energies, per Mn, are from rougher runs with fewer k-points, on the structure relaxed from parallel spins. With the full k-points, and relaxed only where that promised a gain, this state lies 1.1 meV per Mn below parallel spins. Relaxing this order promised next to no gain, so its structure is the one to which the parallel start relaxed. The list leaves out further states, from −0.1 up."]}}